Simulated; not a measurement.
{"formula": "CaLa2Rh4Sn3", "space_group": "P-4m2", "property": "electric field gradients and quadrupole couplings", "method": {"name": "r²SCAN", "program": "dft", "known_error": "In our tests on 74 crystals, 83 quadrupole couplings of various elements lay typically 10% from the measured ones, and within 25% four times in five, though small ones can be far off."}, "notes": ["The gradients are for atoms at rest. Vzz is the tensor's principal value of largest size. A coupling is the size of eQVzz/h, for the isotope's tabulated quadrupole moment Q (Stone, IAEA, INDC(NDS)-0833, 2021). A site's number counts its element's sites in the structure's order.", "Spin–orbit coupling is left out, which can move the gradients at and beside Sn. In our tests it moved some heavy elements' by next to nothing, and Bi's in Bi₂Se₃ by over half."], "values": {"sites": {"Ca": {"Vzz_1e21_V_per_m2": 3.01, "asymmetry": 0.0, "isotope": "43Ca", "quadrupole_coupling_size_MHz": 2.97, "highest_NQR_line_MHz": 0.637}, "La": {"Vzz_1e21_V_per_m2": -5.89, "asymmetry": 0.7, "Vzz_axis": "at right angles to c", "isotope": "139La", "quadrupole_coupling_size_MHz": 29.3, "highest_NQR_line_MHz": 5.95}, "Rh1": {"Vzz_1e21_V_per_m2": null}, "Rh2": {"Vzz_1e21_V_per_m2": -1.1, "asymmetry": 0.0}, "Rh3": {"Vzz_1e21_V_per_m2": 13.6, "asymmetry": 0.02}, "Sn1": {"Vzz_1e21_V_per_m2": 0.65, "asymmetry": 0.0}, "Sn2": {"Vzz_1e21_V_per_m2": -6.09, "asymmetry": 0.1}}}, "structure": {"cell": {"a": 4.42, "c": 11.434}, "sites": [["Ca", "1a", 0, 0, 0], ["La", "2g", 0, 0.5, 0.262], ["Rh", "1c", 0.5, 0.5, 0.5], ["Rh", "1d", 0, 0, 0.5], ["Rh", "2g", 0, 0.5, 0.8518], ["Sn", "1b", 0.5, 0.5, 0], ["Sn", "2g", 0, 0.5, 0.6232]], "relaxed_in": "r²SCAN", "starting_structure": "a calculated one from the Alexandria database"}, "ground_state": {"method": "r²SCAN", "program": "dft", "energy_above_hull_meV_per_atom": 66, "magnetic_order": "none"}, "notes_on_the_results": {"notes": ["In 10²¹ V/m², Vzz comes out as +0.06 (asymmetry 0.00) at Rh1. That isn't given as a value, since it changes much with the k-points.", "At Ca, Rh2, Rh3, Sn1 and Sn2, a coarser mesh of k-points may change the gradient by up to a quarter, or by 0.04 × 10²¹ V/m² where it is small."]}, "run_times": {"this_property": ["r²SCAN single point with electric field gradients (10 atoms, 1,690 k-points): 37 s on 16 vCPUs (Intel Xeon).", "r²SCAN single point with electric field gradients (10 atoms, 800 k-points): 57 s on 4 vCPUs (AMD EPYC).", "Together these used 14 vCPU-minutes."]}}